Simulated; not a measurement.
{"formula": "BeB2C2", "space_group": "Pmmn", "property": "effective masses", "method": {"name": "r²SCAN without spin–orbit coupling or phonons, as the bare bands' conductivity masses, averaged over each edge's carriers at 300 K", "program": "The DFT code and BoltzTraP2 26.3.1"}, "notes": ["A carrier's mass is the harmonic mean over directions.", "The distance to the next band is the least at one k-point, among the states within 0.1 eV of the edge.", "Coordinates of k are in the reciprocal axes of the conventional cell."], "caution": "Some of these results are doubtful; see the notes after them.", "values": {"electron_mass_mₑ": 0.2, "electron_masses_by_direction_mₑ": {"along c": 0.15, "along a": 0.16, "along b": 0.56}, "electron_density_of_states_mass_mₑ": 0.37, "effective_density_of_conduction_states_at_300_K_per_cm3": 5.7e+18, "conduction_bottom_at": "near k = (0.29, 0, 0)", "distance_to_the_next_conduction_band_eV": 1.89, "hole_mass_mₑ": 0.73, "hole_masses_by_direction_mₑ": {"along a": 0.46, "along c": 0.52, "along b": 44}, "hole_density_of_states_mass_mₑ": 3.3, "effective_density_of_valence_states_at_300_K_per_cm3": 1.5e+20, "valence_top_at": "near k = (0, 0.33, 0)", "distance_to_the_next_valence_band_eV": 0.0}, "structure": {"origin_choice": 2, "cell": {"a": 5.414, "b": 6.134, "c": 4.684}, "sites": [["Be", "4e", 0.25, 0.0465, 0.182], ["B", "2a", 0.25, 0.25, 0.5204], ["B", "2b", 0.25, 0.75, 0.5021], ["B", "4f", 0.5017, 0.25, 0.007], ["C", "2a", 0.25, 0.25, 0.8547], ["C", "2b", 0.25, 0.75, 0.1671], ["C", "4f", 0.0071, 0.25, 0.3384]], "relaxed_in": "r²SCAN", "starting_structure": "a calculated one from the Materials Project"}, "ground_state": {"method": "r²SCAN", "program": "dft", "energy_above_hull_meV_per_atom": 12, "magnetic_order": "none"}, "notes_on_the_results": {"notes": ["The gap of these bands, 0.42 eV, is well under HSE06's with spin–orbit coupling, 1.09, so a light band's mass is probably too light.", "The remaining notes are on the crystal's structure and ground state.", "In r²SCAN, a gap as narrow as this crystal's is often half the real one, or less."], "on_the_method": {"known_error": "These bands' gap is far from HSE06's, which our tests don't cover, and a light band's mass can then be off by a factor of two or more."}}, "run_times": {"this_property": ["r²SCAN single point with band energies, 6 runs (20 atoms, 160 k-points): from 6 s (bands at 182 k-points) to 8 s (bands at 320 k-points) on 16 vCPUs (AMD EPYC), summing to 43 s.", "r²SCAN single point with band energies (20 atoms, 160 k-points, bands at 1 k-point): 8 s on 4 vCPUs (AMD EPYC).", "BoltzTraP2, band interpolation and Boltzmann transport (20 atoms, 5 bands, 712 irreducible k-points): 27 s on 4 vCPUs (AMD EPYC).", "Together these used 14 vCPU-minutes."]}}